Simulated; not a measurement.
{"property": "core-level binding energies and their shifts (XPS)", "surface": "Ir(111), with a quarter layer of O in fcc hollows (2×2)", "species": "Mo(CO)6 (hexacarbonylmolybdenum), after a reaction on the surface. It is split into C3MoO3 (bonded to the surface's Ir) and 3 × CO (bonded to the surface's Ir). Within the adsorbate 3 Mo–C bonds opened.", "structure_from": "r²SCAN+rVV10 in our DFT code relaxed it, after a search with a learned potential. That search was for the whole adsorbate and met this product on the way, so other products may lie lower, and the barrier to it wasn't calculated. In that functional it lies at -4.68 eV from the clean slab and the free adsorbate.", "series": ["Core levels of the products of the adsorption of the metal carbonyls on Ir(111), with a quarter layer of O in fcc hollows (2×2), changing the metal", "Core levels of the products of the adsorption of compounds of Mo on Ir(111), with a quarter layer of O in fcc hollows (2×2), changing the ligands", "Core levels of the products of the adsorption of Mo(CO)6 on metals with adsorbed O, changing the metal, with its usual cover of O"], "slab": "The slab was cut from the bulk crystal, with 4 atomic layers. The lowest 2 are held at the bulk's places. Here its cell has 64 Ir, 10 O, Mo and 6 C in all, on 1.02 nm², which makes 0.98 of the added species per nm².", "definition": "A binding energy is the energy that takes one electron out of that atom's core shell, with the other electrons relaxed and the nuclei held, as in the main line of an X-ray photoelectron spectrum (XPS). It counts from the Fermi level. For a shift from a gas, the clean face's work function is added. A shift is this line less the other, so that a positive one is a higher binding energy. Its initial-state part is the change in the depth of the shell's Kohn–Sham level without a hole, and its final-state part is the rest, which is negative where the hole is better screened. Satellites, multiplets and vibrations are left out.", "method": "Plane-wave PAW DFT in VASP 6.6.1, in r²SCAN, RPBE and PBEsol, all on that one structure, with a cutoff of 450 eV, real-space projectors, Gaussian smearing of 0.15 eV, a shifted 3×3 mesh, and the Coulomb kernel cut off across the vacuum. The PAW files are Ir, O, Mo_sv and C. Each energy is the difference of two self-consistent total energies, with and without the hole (ΔSCF). The hole is spherical and has no spin, and the rest of the core is frozen. The runs have no spin. The electron goes to the Fermi level. Our own classical correction, for a charge and its mirror image with the calculated dipole, takes out the repulsion of the hole's periodic images. Charges are Bader's, from critic2, and count the hole's own. They're only a rough guide to a shift, since a hole makes its atom's basin swell, and the border between two atoms of one element moves easily. So a species' gain of Bader electrons overstates what the hole draws from the slab, most of all where its atom is bonded to the surface. A bond here is a distance within about 0.4 Å of the sum of two covalent radii.", "scale": "The calculation gives only differences, so each functional is made to match one measured line of each element, which no shift depends on: Mo 3d5/2 at 227.9 eV from the Fermi level in molybdenum (as given by the X-Ray Data Booklet); C 1s at 290.84 eV in CH4 gas (as given by Wang and Chong, 2025); O 1s at 539.9 eV in H2O gas (as given by Ozaki et al., 2016); Ir 4f7/2 at 60.8 eV from the Fermi level in iridium (as given by the X-Ray Data Booklet).", "known_errors": "Our lab check was on faces of metals, clean and with atoms or small molecules. r²SCAN missed 19 measured shifts of the substrate's own top atoms by 0.07 eV on average, or 20% of their mean size (RPBE by 0.06 eV and PBEsol by 0.06 eV), and by 0.1 at most, and had the right sign in 15 of the 15 of 0.2 eV or more. It missed 34 binding energies by 0.20 eV on average, or 0.05% (RPBE by 0.26 eV and PBEsol by 0.27 eV), and by 0.7 at most. In a change of those from one species or surface to another it missed by 0.29 eV, or 23% of the changes' mean size. That met our own marks. It had no case like this one, with such a species on this sort of substrate, so these values' errors may be larger. A transition metal's own line in a compound is less sure: r²SCAN missed 6 measured shifts of Ti, Cr, Fe and Co between gases by 0.45 eV on average, or 18% (HSE06 by 0.30 eV). The scale of Mo is set in a metallic crystal, and carries over to other materials less well. On such scales r²SCAN's binding energies of gases were off from measurements by -0.1 to +0.1 eV for Sn, -1.2 to -0.3 eV for Ti, -1.1 to -0.3 eV for Cr, +0.3 to +0.4 eV for Fe and +0.2 to +0.9 eV for Co (at most 0.3%), and no other element was tested. A distance between such a line and another element's has that error too, and shifts between like compounds should be surer. On the molecules by which we chose the PAW files, r²SCAN's shifts differed on average from those of all-electron PySCF, whose whole core relaxes, by 0.17 eV for Mo (3%; 4 molecules; 0.04 eV in the final-state part alone), 0.05 eV for C (1%; 10 molecules; 0.03 eV in the final-state part alone) and 0.03 eV for O (2%; 8 molecules; 0.05 eV in the final-state part alone). No all-electron calculation has tested the frozen core of Ir. In tests on Al, Cu or Ru, a line moved by 0.02 eV on average and 0.07 at most with the holes twice as far apart, at the same coverage (6 holes, in PBEsol); by 0.01 eV on average and 0.02 at most with a finer k-mesh (6 holes, in PBEsol); by 0.04 eV on average and 0.14 at most with a cutoff of 600 eV and exact projectors (6 holes, in r²SCAN). At the top of a tall species the holes' distance moved one by 0.11 eV. No thicker slab of a metal was tested. No shift of a surface species from a free molecule was checked against measurements, and such a one also has the error of the face's vacuum level. The lines are for this coverage, and include the field of the species in the other cells. In three PBEsol tests outside metals, a quarter of the coverage moved a line by 0.14 to 0.37 eV, or 14 to 27% of the species' change to the vacuum level. A line also depends on its structure: bonds 0.02 Å shorter moved one molecule's Hf 4f by 0.22 eV.", "substrate": {"about": "Its own lines are of a hole in a supercell of 64 atoms of the bulk crystal, at the slab's calculated lattice. The scales' crystals have lattices of their own, so even a pure metal's line can differ a little from the one that sets its scale.", "binding_energy_eV": {"Ir 4f7/2": {"r²SCAN": 60.81, "RPBE": 60.81, "PBEsol": 60.81}}, "clean_face's_work_function_eV": {"r²SCAN": 5.71, "RPBE": 5.47, "PBEsol": 5.73}, "work_function_with_the_species_in_r²SCAN_eV": 6.21}, "lines": [{"line": "Mo 3d5/2", "atom": "Mo1", "which_is": "Mo in C3MoO3, bonded to 3 C, and to 3 Ir of the surface", "atoms_like_it_with_itself": 1, "bond_lengths_ang": {"C": [1.98, 1.98, 1.98], "surface Ir": [2.72, 2.73, 2.73]}, "height_over_the_clean_face's_outermost_heavy_atom_ang": 1.1, "binding_energy_eV": {"r²SCAN": 226.98, "RPBE": 227.04, "PBEsol": 227.02}, "shifts": [{"from": "free Mo(CO)6's Mo bonded to 6 C", "eV": {"r²SCAN": -2.16, "RPBE": -2.2, "PBEsol": -2.04}, "initial-state_part_in_r²SCAN_eV": 0.66, "final-state_part_in_r²SCAN_eV": -2.82}], "in_r²SCAN": {"bader_charge_without_and_with_the_hole_e": [1.24, 0.88], "species'_gain_of_bader_electrons_with_the_hole": 1.07, "correction_for_the_hole's_images_already_included_eV": 0.0}}, {"line": "C 1s", "atom": "C2", "which_is": "C in CO, bonded to O, and to Ir of the surface", "atoms_like_it_with_itself": 3, "bond_lengths_ang": {"O": [1.15], "surface Ir": [1.84]}, "height_over_the_clean_face's_outermost_heavy_atom_ang": 0.8, "binding_energy_eV": {"r²SCAN": 286.11, "RPBE": 285.92, "PBEsol": 286.13}, "shifts": [{"from": "free Mo(CO)6's C bonded to O and Mo", "eV": {"r²SCAN": -1.58, "RPBE": -1.66, "PBEsol": -1.54}, "initial-state_part_in_r²SCAN_eV": 0.78, "final-state_part_in_r²SCAN_eV": -2.36}], "in_r²SCAN": {"bader_charge_without_and_with_the_hole_e": [1.01, 0.32], "species'_gain_of_bader_electrons_with_the_hole": 1.13, "correction_for_the_hole's_images_already_included_eV": 0.0}}, {"line": "O 1s", "atom": "O3", "which_is": "O in CO, bonded to C", "atoms_like_it_with_itself": 3, "bond_lengths_ang": {"C": [1.15]}, "height_over_the_clean_face's_outermost_heavy_atom_ang": 1.9, "binding_energy_eV": {"r²SCAN": 532.02, "RPBE": 531.97, "PBEsol": 532.06}, "shifts": [{"from": "free Mo(CO)6's O bonded to C", "eV": {"r²SCAN": -2.06, "RPBE": -2.13, "PBEsol": -2.0}, "initial-state_part_in_r²SCAN_eV": 0.09, "final-state_part_in_r²SCAN_eV": -2.15}], "in_r²SCAN": {"bader_charge_without_and_with_the_hole_e": [-1.1, -0.69], "species'_gain_of_bader_electrons_with_the_hole": 0.98, "correction_for_the_hole's_images_already_included_eV": -0.01}}, {"line": "C 1s", "atom": "C4", "which_is": "C in C3MoO3, bonded to O and Mo", "atoms_like_it_with_itself": 3, "bond_lengths_ang": {"O": [1.15], "Mo": [1.98]}, "height_over_the_clean_face's_outermost_heavy_atom_ang": 2.3, "binding_energy_eV": {"r²SCAN": 284.8, "RPBE": 284.7, "PBEsol": 284.91}, "shifts": [{"from": "free Mo(CO)6's C bonded to O and Mo", "eV": {"r²SCAN": -2.89, "RPBE": -2.89, "PBEsol": -2.76}, "initial-state_part_in_r²SCAN_eV": -0.19, "final-state_part_in_r²SCAN_eV": -2.7}], "in_r²SCAN": {"bader_charge_without_and_with_the_hole_e": [0.88, 0.24], "species'_gain_of_bader_electrons_with_the_hole": 0.93, "correction_for_the_hole's_images_already_included_eV": 0.0}}, {"line": "O 1s", "atom": "O5", "which_is": "O in C3MoO3, bonded to C", "atoms_like_it_with_itself": 3, "bond_lengths_ang": {"C": [1.15]}, "height_over_the_clean_face's_outermost_heavy_atom_ang": 3.1, "binding_energy_eV": {"r²SCAN": 531.23, "RPBE": 531.26, "PBEsol": 531.33}, "shifts": [{"from": "free Mo(CO)6's O bonded to C", "eV": {"r²SCAN": -2.84, "RPBE": -2.84, "PBEsol": -2.73}, "initial-state_part_in_r²SCAN_eV": -0.3, "final-state_part_in_r²SCAN_eV": -2.54}], "in_r²SCAN": {"bader_charge_without_and_with_the_hole_e": [-1.11, -0.72], "species'_gain_of_bader_electrons_with_the_hole": 0.89, "correction_for_the_hole's_images_already_included_eV": -0.01}}, {"line": "Ir 4f7/2", "atom": "Ir6", "which_is": "surface Ir bonded to O and 9 Ir, and to Mo of the species", "atoms_like_it_with_itself": 3, "bond_lengths_ang": {"O": [2.05], "Ir": "2.65 to 2.81", "species Mo": [2.73]}, "height_over_the_clean_face's_outermost_heavy_atom_ang": -1.1, "binding_energy_eV": {"r²SCAN": 60.76, "RPBE": 60.76, "PBEsol": 60.77}, "shifts": [{"from": "the substrate's own line", "eV": {"r²SCAN": -0.05, "RPBE": -0.05, "PBEsol": -0.04}, "initial-state_part_in_r²SCAN_eV": -0.12, "final-state_part_in_r²SCAN_eV": 0.07}], "in_r²SCAN": {"bader_charge_without_and_with_the_hole_e": [0.08, -0.07], "correction_for_the_hole's_images_already_included_eV": 0.0}}, {"line": "Ir 4f7/2", "atom": "Ir7", "which_is": "surface Ir bonded to 9 Ir, and to C of the species", "atoms_like_it_with_itself": 3, "bond_lengths_ang": {"Ir": "2.70 to 2.85", "species C": [1.84]}, "height_over_the_clean_face's_outermost_heavy_atom_ang": -1.0, "binding_energy_eV": {"r²SCAN": 61.03, "RPBE": 60.99, "PBEsol": 60.96}, "shifts": [{"from": "the substrate's own line", "eV": {"r²SCAN": 0.22, "RPBE": 0.18, "PBEsol": 0.16}, "initial-state_part_in_r²SCAN_eV": -0.15, "final-state_part_in_r²SCAN_eV": 0.37}], "in_r²SCAN": {"bader_charge_without_and_with_the_hole_e": [0.11, -0.06], "correction_for_the_hole's_images_already_included_eV": 0.0}}], "agreement_of_the_functionals": {"shifts_whose_sign_they_agree_on": 6, "shifts_whose_sign_they_disagree_on": 0, "other_shifts_within_0.1_eV_of_zero_in_one_or_more": 1, "their_mean_span": "0.10 eV, or 6% of the shifts' mean size"}, "clean_face's_top_atoms'_binding_energies_in_r²SCAN_eV": ["O bonded to 3 Ir, 0.0 Å deep: 530.22", "Ir bonded to O and 9 Ir, 1.2 Å deep: 60.71", "Ir bonded to 9 Ir, 1.3 Å deep: 60.08", "Ir bonded to 12 Ir, 3.4 Å deep: 60.88"], "structure": {"about": "In Å, with z along the outward normal. The atoms with lines are numbered, and the rest of the species and the slab's nearest atoms follow.", "cell_ang": [[10.844, 0.0, 0.0], [-5.422, 9.391, 0.0], [0.0, 0.0, 21.0]], "atoms": ["Mo1 0.00 0.00 0.00", "C2 2.92 1.71 -0.32", "O3 -0.01 -3.59 0.81", "C4 -0.01 1.57 1.20", "O5 -2.13 -1.19 1.96", "Ir6 -0.01 1.54 -2.25", "Ir7 -2.74 1.59 -2.15", "O -0.01 2.46 1.93", "C 1.35 -0.76 1.23", "O 2.12 -1.20 1.96", "O 3.11 1.82 0.81", "C -1.36 -0.76 1.22", "C -2.94 1.71 -0.32", "O -3.13 1.82 0.80", "C -0.01 -3.37 -0.32", "Ir 2.72 1.59 -2.14", "Ir -0.01 -3.14 -2.14", "O -0.01 3.23 -1.08", "Ir -1.34 -0.75 -2.25", "Ir 1.33 -0.76 -2.26", "Ir -5.43 1.51 -2.32", "Ir -4.02 3.96 -2.32", "Ir -0.01 0.01 -4.50", "Ir -1.40 3.97 -2.32", "Ir -4.13 -0.76 -2.32", "Ir -1.37 2.35 -4.53", "Ir 1.35 2.35 -4.53", "Ir 1.39 3.97 -2.32", "O -2.65 7.79 -1.07", "O 2.63 7.79 -1.07", "Ir -2.71 0.02 -4.53", "Ir -4.07 2.36 -4.55", "O -5.43 3.14 -1.11", "Ir 4.00 3.96 -2.33", "Ir -2.70 6.22 -2.32", "Ir 2.68 6.21 -2.32", "Ir -6.73 -0.76 -2.32"]}, "run_times": ["the ground state of a slab in VASP, in PBEsol and then RPBE and then r²SCAN (81 atoms): 3,504 s on 16 vCPUs (AMD EPYC).", "a core hole of a slab in VASP, in PBEsol and then RPBE and then r²SCAN, 7 runs (81 atoms): 1,713 to 2,960 s each on 16 vCPUs (AMD EPYC, Intel Xeon)."]}